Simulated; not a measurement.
{"material": "amorphous BeHfO₃ on GaN", "family": "amorphous insulators on GaN and silicon carbide", "design": {"channel": "GaN", "host": "Be", "guest": "Hf", "share": 0.5, "nitrogen": 0}, "what": "one cell of amorphous BeHfO₃", "formula": "Be23Hf23O69", "method": "Quenched from the melt with the learned potential PET-MAD, which also gave the vibrations, and relaxed with its cell in r²SCAN (our DFT code). The gap with vibrations is from one snapshot, so its difference from the gap at rest is noisy. A gap is at Γ. It passes over one filled level for every 20 anions, and up to as many empty ones that are spread over fewer than ten atoms. The optical permittivity is from r²SCAN in VASP.", "check_against_measurements": {"summary": "Barriers for holes were compared with 18 photoemission values from three groups, mostly of simple oxides on GaN. A change of insulator within one group's values was 0.63 eV off, against 1.03 eV for predicting no change, but among the metal oxides alone it was hardly better than predicting no change. Barriers for electrons failed the same check (1.6 eV off, no better than no change), and oxynitrides, the interface's own dipole and the other properties are unchecked.", "properties": {"barrier for holes": {"bar": "missed, with an error in a change of 0.63 eV, where 0.5 was allowed and predicting no change gives 1.03", "least_change_taken_as_resolved": "0.65 eV"}}, "failed": {"barrier for electrons": "an error in a change of 1.63 eV, against a bar of 0.50 and 1.60 for predicting no change"}}, "known_limit": "Against 12 measured cases on GaN and SiC, ten of this method's conduction edges were within about 0.8 eV, as often high as low. MgO's was about 3 eV too low, and that of an oxide of Al and Ti 1.5 eV too high. So a change in the barrier for electrons between insulators was no better than predicting none.", "caveats": ["By our own rule, a cell is partly crystallised if its cations' strongest Bragg peak is over half a perfect crystal's. Glassy ones have 0.15 to 0.4 of it, and some lie between.", "The hybrid's gaps of these glasses can miss those of real films by about 2 eV either way. Silica's is 9.9 eV against a measured 8.9 (Afanas'ev and Stesmans, 2000), and MgO's barriers on GaN are 2.3 eV for holes and 0.1 for electrons, against a measured 1.2 and 2.8 (Supardan and colleagues, 2019)."], "quench_ps": 14.7, "partly_crystallised": false, "density_g_cm3": 6.973, "optical_permittivity_zz": 3.564, "gap_ev": {"r2scan": 5.039, "hse06": 6.175, "dielectric_dependent_pbe0": 7.241, "dielectric_dependent_pbe0_with_vibrations": 6.808}, "cations": {"Be": {"anions_around": 3.522, "median_bond_angstrom": 1.607}, "Hf": {"anions_around": 6.565, "median_bond_angstrom": 2.105}}, "largest_force_left_ev_angstrom": 0.045, "structure_from_learned_potential": {"lattice_angstrom": [[10.888, 0.0, 0.0], [0.0, 10.888, 0.0], [0.0, 0.0, 10.888]], "sites_fractional": [["O", 0.6524, 0.3172, 0.7194], ["Hf", 0.9175, 0.7924, 0.3648], ["Hf", 0.2099, 0.0074, 0.5547], ["O", 0.4006, 0.3113, 0.3521], ["O", 0.9441, 0.7087, 0.1884], ["O", 0.9344, 0.5352, 0.6285], ["O", 0.1226, 0.6355, 0.0522], ["Be", 0.9858, 0.2798, 0.3976], ["O", 0.4563, 0.4633, 0.1535], ["O", 0.4992, 0.309, 0.9383], ["O", 0.7903, 0.4888, 0.8203], ["O", 0.9135, 0.0583, 0.0707], ["O", 0.7075, 0.4793, 0.0642], ["O", 0.807, 0.3294, 0.5143], ["O", 0.5679, 0.8731, 0.251], ["Hf", 0.4349, 0.1893, 0.4946], ["Hf", 0.4345, 0.6765, 0.854], ["O", 0.8095, 0.7497, 0.7638], ["O", 0.9943, 0.0341, 0.8371], ["Hf", 0.7905, 0.3276, 0.181], ["Be", 0.551, 0.3617, 0.6316], ["Be", 0.5968, 0.748, 0.3309], ["Hf", 0.356, 0.3724, 0.0225], ["Hf", 0.6065, 0.8928, 0.0481], ["Be", 0.6846, 0.2783, 0.4475], ["O", 0.6225, 0.1567, 0.508], ["Be", 0.9096, 0.9799, 0.9475], ["Be", 0.778, 0.2752, 0.6609], ["Be", 0.0766, 0.5169, 0.5732], ["O", 0.7465, 0.7197, 0.3435], ["O", 0.3393, 0.22, 0.1273], ["O", 0.1591, 0.1178, 0.2243], ["O", 0.6779, 0.0423, 0.1362], ["O", 0.1598, 0.6368, 0.577], ["O", 0.1925, 0.6937, 0.2726], ["Be", 0.2021, 0.8356, 0.3319], ["O", 0.2332, 0.0742, 0.9175], ["O", 0.8412, 0.9616, 0.3162], ["O", 0.2583, 0.8492, 0.4695], ["Hf", 0.2766, 0.4324, 0.733], ["O", 0.3197, 0.527, 0.9195], ["Be", 0.9969, 0.8443, 0.6314], ["O", 0.7511, 0.9986, 0.9212], ["O", 0.251, 0.3086, 0.8681], ["Be", 0.9322, 0.7527, 0.8518], ["O", 0.3821, 0.581, 0.6908], ["O", 0.0455, 0.7776, 0.7505], ["O", 0.2435, 0.1779, 0.4645], ["Hf", 0.6239, 0.8059, 0.6038], ["Be", 0.4951, 0.5981, 0.1356], ["Be", 0.1484, 0.2566, 0.5613], ["Be", 0.6748, 0.048, 0.5922], ["O", 0.1329, 0.5522, 0.7967], ["O", 0.7225, 0.4648, 0.3089], ["O", 0.0865, 0.3779, 0.3539], ["Hf", 0.2636, 0.7535, 0.1075], ["O", 0.9227, 0.2219, 0.2779], ["Be", 0.8967, 0.446, 0.7424], ["Hf", 0.7261, 0.648, 0.9009], ["O", 0.4343, 0.6982, 0.0585], ["O", 0.3743, 0.5558, 0.4212], ["Hf", 0.3443, 0.6884, 0.5361], ["Hf", 0.0752, 0.5383, 0.2346], ["O", 0.1544, 0.397, 0.5983], ["O", 0.5859, 0.7854, 0.8818], ["Hf", 0.293, 0.0461, 0.0931], ["Be", 0.8492, 0.6759, 0.643], ["O", 0.314, 0.8943, 0.2383], ["O", 0.1662, 0.1674, 0.6899], ["O", 0.5663, 0.6293, 0.2516], ["O", 0.0196, 0.2044, 0.512], ["O", 0.033, 0.9732, 0.5962], ["Hf", 0.2321, 0.28, 0.2802], ["O", 0.4397, 0.9594, 0.0335], ["Be", 0.1162, 0.6604, 0.7106], ["O", 0.7863, 0.1086, 0.6784], ["Hf", 0.6623, 0.3723, 0.9034], ["O", 0.7106, 0.7366, 0.0729], ["O", 0.9726, 0.8469, 0.9584], ["Hf", 0.7998, 0.5119, 0.4765], ["O", 0.4128, 0.32, 0.6363], ["O", 0.6175, 0.969, 0.7059], ["O", 0.906, 0.6439, 0.9504], ["Hf", 0.6584, 0.0401, 0.3261], ["O", 0.756, 0.2453, 0.018], ["Hf", 0.7784, 0.6081, 0.1881], ["O", 0.4681, 0.0573, 0.348], ["O", 0.9475, 0.583, 0.3866], ["Be", 0.9855, 0.7162, 0.0444], ["O", 0.3961, 0.0393, 0.5967], ["Hf", 0.9848, 0.0515, 0.2339], ["O", 0.9116, 0.7733, 0.5488], ["O", 0.9065, 0.3038, 0.7328], ["O", 0.7165, 0.6365, 0.5851], ["O", 0.2073, 0.4217, 0.1602], ["O", 0.5903, 0.3956, 0.4939], ["Be", 0.2209, 0.1797, 0.8244], ["Be", 0.4406, 0.9306, 0.2915], ["Hf", 0.1408, 0.9111, 0.8732], ["Be", 0.1885, 0.6016, 0.9202], ["O", 0.518, 0.7538, 0.4616], ["Be", 0.3921, 0.931, 0.6896], ["O", 0.9195, 0.4639, 0.1669], ["O", 0.2508, 0.9245, 0.7188], ["Hf", 0.9728, 0.137, 0.6851], ["O", 0.5674, 0.5462, 0.872], ["O", 0.1687, 0.9059, 0.0611], ["O", 0.6851, 0.9371, 0.492], ["Hf", 0.5047, 0.4675, 0.3399], ["Be", 0.769, 0.098, 0.0367], ["O", 0.6817, 0.2321, 0.304], ["O", 0.2567, 0.7504, 0.9009], ["Be", 0.718, 0.0231, 0.7855], ["O", 0.0695, 0.9019, 0.3262], ["O", 0.4457, 0.7972, 0.6814]]}, "structure_after_r2scan": {"lattice_angstrom": [[11.058, 0.259, 0.228], [0.259, 10.817, 0.01], [0.228, 0.01, 10.794]], "sites_fractional": [["O", 0.6555, 0.323, 0.7154], ["Hf", 0.9067, 0.798, 0.3646], ["Hf", 0.2082, 0.0102, 0.5554], ["O", 0.4018, 0.3123, 0.3551], ["O", 0.9415, 0.7116, 0.191], ["O", 0.9373, 0.5347, 0.6257], ["O", 0.1215, 0.6364, 0.0548], ["Be", 0.9825, 0.2766, 0.4012], ["O", 0.4618, 0.4601, 0.1492], ["O", 0.5079, 0.3044, 0.9369], ["O", 0.7916, 0.4902, 0.8177], ["O", 0.9056, 0.0593, 0.0707], ["O", 0.7129, 0.4824, 0.0609], ["O", 0.8098, 0.328, 0.505], ["O", 0.5663, 0.873, 0.2461], ["Hf", 0.4335, 0.1871, 0.498], ["Hf", 0.4365, 0.6762, 0.8562], ["O", 0.8186, 0.7485, 0.7706], ["O", 0.9898, 0.0318, 0.8398], ["Hf", 0.8002, 0.3278, 0.1779], ["Be", 0.5532, 0.362, 0.6294], ["Be", 0.5943, 0.7458, 0.3271], ["Hf", 0.3625, 0.3688, 0.0239], ["Hf", 0.6043, 0.8986, 0.043], ["Be", 0.6863, 0.2813, 0.4434], ["O", 0.6222, 0.1582, 0.5036], ["Be", 0.9039, 0.9772, 0.9484], ["Be", 0.7794, 0.2767, 0.6522], ["Be", 0.0808, 0.5166, 0.5751], ["O", 0.7429, 0.7152, 0.3442], ["O", 0.3408, 0.2145, 0.1289], ["O", 0.1558, 0.1219, 0.2283], ["O", 0.6678, 0.0483, 0.1306], ["O", 0.1641, 0.6337, 0.5794], ["O", 0.1892, 0.6919, 0.2764], ["Be", 0.1959, 0.8324, 0.3374], ["O", 0.2222, 0.0736, 0.9199], ["O", 0.8371, 0.9675, 0.3062], ["O", 0.2563, 0.8486, 0.4693], ["Hf", 0.2798, 0.4328, 0.735], ["O", 0.3228, 0.5241, 0.92], ["Be", 0.9997, 0.8416, 0.6309], ["O", 0.7521, 0.9993, 0.9172], ["O", 0.2595, 0.305, 0.8687], ["Be", 0.9327, 0.7487, 0.8569], ["O", 0.3852, 0.5807, 0.6923], ["O", 0.0459, 0.7784, 0.7526], ["O", 0.2471, 0.1813, 0.4686], ["Hf", 0.6192, 0.8092, 0.6005], ["Be", 0.4972, 0.5959, 0.1338], ["Be", 0.146, 0.2571, 0.5676], ["Be", 0.6796, 0.0471, 0.5861], ["O", 0.1366, 0.5545, 0.804], ["O", 0.7319, 0.4665, 0.3058], ["O", 0.0809, 0.3751, 0.3556], ["Hf", 0.2584, 0.753, 0.1121], ["O", 0.9239, 0.2197, 0.2801], ["Be", 0.896, 0.4445, 0.7355], ["Hf", 0.7262, 0.6482, 0.9009], ["O", 0.4289, 0.6945, 0.0592], ["O", 0.3824, 0.5585, 0.4199], ["Hf", 0.3475, 0.6886, 0.5378], ["Hf", 0.0728, 0.5375, 0.2347], ["O", 0.1585, 0.3957, 0.6037], ["O", 0.5843, 0.7848, 0.879], ["Hf", 0.2865, 0.0457, 0.0918], ["Be", 0.8533, 0.6784, 0.6444], ["O", 0.3123, 0.8938, 0.2386], ["O", 0.159, 0.1671, 0.6957], ["O", 0.5669, 0.6267, 0.2484], ["O", 0.0261, 0.2011, 0.514], ["O", 0.0357, 0.97, 0.595], ["Hf", 0.2354, 0.2782, 0.286], ["O", 0.436, 0.9598, 0.0283], ["Be", 0.1195, 0.6602, 0.7144], ["O", 0.7879, 0.1073, 0.6692], ["Hf", 0.6654, 0.3727, 0.9018], ["O", 0.7069, 0.7423, 0.0718], ["O", 0.9716, 0.8432, 0.9634], ["Hf", 0.8014, 0.5167, 0.4723], ["O", 0.419, 0.3198, 0.6382], ["O", 0.6242, 0.9709, 0.7031], ["O", 0.9015, 0.6417, 0.9618], ["Hf", 0.6532, 0.0427, 0.3199], ["O", 0.7589, 0.2472, 0.0159], ["Hf", 0.7829, 0.6102, 0.18], ["O", 0.4644, 0.0557, 0.3503], ["O", 0.9468, 0.586, 0.3866], ["Be", 0.9844, 0.7143, 0.0471], ["O", 0.3914, 0.0372, 0.601], ["Hf", 0.9876, 0.0478, 0.2273], ["O", 0.9133, 0.7765, 0.5504], ["O", 0.9005, 0.3023, 0.7273], ["O", 0.7212, 0.6434, 0.5914], ["O", 0.2154, 0.4234, 0.1666], ["O", 0.5936, 0.4006, 0.4923], ["Be", 0.2161, 0.1807, 0.8267], ["Be", 0.4373, 0.9296, 0.2908], ["Hf", 0.1356, 0.9102, 0.8785], ["Be", 0.1929, 0.6025, 0.924], ["O", 0.5163, 0.7571, 0.4613], ["Be", 0.3813, 0.9294, 0.6927], ["O", 0.9264, 0.4625, 0.1635], ["O", 0.2435, 0.9221, 0.7193], ["Hf", 0.9698, 0.1324, 0.6862], ["O", 0.5701, 0.5462, 0.8765], ["O", 0.1587, 0.91, 0.0704], ["O", 0.6855, 0.935, 0.4838], ["Hf", 0.5111, 0.4612, 0.334], ["Be", 0.7643, 0.1006, 0.0348], ["O", 0.6806, 0.2382, 0.2984], ["O", 0.2553, 0.7503, 0.9052], ["Be", 0.7212, 0.0229, 0.7801], ["O", 0.062, 0.8986, 0.3295], ["O", 0.4452, 0.7991, 0.6866]]}, "run_times": ["r²SCAN and HSE06 on the channel's crystal in our DFT code (4 atoms): 11 s on 16 vCPUs (Intel Xeon).", "melt, quench and vibrations of the glass with PET-MAD, 6 runs (115 atoms): 3,082 to 3,896 s each on 4 vCPUs (AMD EPYC).", "r²SCAN relaxation of the glass in our DFT code, 6 runs (115 atoms): 161 to 520 s each on 16 vCPUs (AMD EPYC, Intel Xeon).", "levels of the glass in our DFT code, once with HSE06 and twice with dielectric-dependent PBE0, 6 runs (115 atoms): 367 to 739 s each on 16 vCPUs (AMD EPYC, Intel Xeon).", "melt and quench of the insulator on the channel with PET-MAD, 10 runs (297 atoms): 761 to 1,941 s each on 16 vCPUs (AMD EPYC, Intel Xeon).", "r²SCAN relaxation of the stack in our DFT code, 10 runs (387 atoms): 468 to 1,566 s each on 16 vCPUs (AMD EPYC, Intel Xeon)."]}